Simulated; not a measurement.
{"material": "amorphous Bi₂₂Ta₁₇Te₆₁ oxide", "family": "optical oxide films and glasses", "design": {"base": "Te", "second": "Bi", "second_percent": 22, "third": "Ta", "third_percent": 17, "fourth": null, "fourth_percent": 0}, "nominal_atomic_percent": {"Bi": 7.39, "O": 66.39, "Ta": 5.71, "Te": 20.5}, "method": "One cell of this glass, which learned potentials quenched from the melt and DFT then relaxed. One cell's values scatter about the glass's. Springs kept the hot anions from pairing. So fast a quench leaves more disorder than a real glass has, and the composition may really crystallise or unmix. VASP then calculated the cells in r²SCAN+rVV10 at one k-point, without spin. A cell counts as relaxed if no force is over 0.15 eV/Å. A learned potential proposes how the ions follow a strain or a field, and directions in which it slides are pinned. That can leave one cell's modulus a fifth too high. The moduli are Voigt's averages, an upper bound. Neighbours are counted within 1.32 times the cation's usual distance to its three nearest anions, and their means are over the cations. The mean bond length averages each kind of bond's median. The formation energy is from the elements' crystals and molecules, whose runs had their own cutoff and k-meshes, with no correction. The electrons' responses are plain r²SCAN's. The spectrum is of independent electrons on a finer mesh, with the empty bands raised by HSE06's shift. Tauc's line is fitted where α is 30,000 to 200,000 per cm, and no gap is given where it ends well below the cells' lowest transitions. The index is at 633 nm, from ε∞ in a finite field, with that spectrum's dispersion.", "check_against_measurements": {"summary": "Against measurements on dense films and bulk glasses of oxides and oxynitrides, this method's mean error, and its root-mean-square error in a change, were: density 1% low and 5% (45 cases); Young's modulus 18% low and 21% (29 cases); index 1% high and 3% (34 cases); dielectric constant κ 3% low and 37% (76 cases); Tauc gap 13% low and 23% (31 cases, and 1 with no value). Over amorphous materials of all sorts, they were 1% high and 2% for 50 bond lengths, and 1% high and 13% for 53 coordination numbers. No formation energy or thermal conductivity was compared.", "properties": {"density": {"bar": "met", "least_change_taken_as_resolved": "12%"}, "Young's modulus": {"bar": "missed, with an error in a change of 21% (23% among films), against a bar of 11% and 64% for predicting no change", "least_change_taken_as_resolved": "26%"}, "refractive index": {"bar": "missed, with an error in a change of 4.1% among films, against a bar of 3.5% and 19% for predicting no change", "least_change_taken_as_resolved": "7%"}, "dielectric constant κ": {"bar": "missed, with an error in a change of 37% (45% among films), against a bar of 15% and 90% for predicting no change", "least_change_taken_as_resolved": "57%"}, "Tauc gap": {"bar": "missed, with an error in a change of 23%, against a bar of 9% and 39% for predicting no change", "least_change_taken_as_resolved": "26%"}, "mean bond length": {"bar": "missed, with an error in a change of 2.7% among films, against a bar of 2% and 22% for predicting no change", "least_change_taken_as_resolved": "4%"}, "mean coordination number": {"bar": "missed, with an error in a change of 13% (15% among films), against a bar of 10% and 69% for predicting no change", "least_change_taken_as_resolved": "17%"}}}, "atoms_in_the_cell": {"Bi": 7, "O": 65, "Ta": 5, "Te": 21}, "density_g_per_cm3": 6.486, "youngs_modulus_gpa": 47.661, "mean_coordination": 4.727, "mean_bond_length_angstrom": 2.089, "formation_energy_ev_per_atom": -1.52, "bulk_modulus_gpa": 37.637, "shear_modulus_gpa": 18.488, "failures": [], "structure_from_the_learned_potential": {"cubic_cell_side_angstrom": 11.562, "positions_angstrom": {"Bi": [[5.591, 7.171, 9.24], [5.533, 7.53, 5.236], [5.216, 3.171, 5.309], [2.248, 11.103, 2.004], [8.53, 1.563, 2.933], [2.714, 8.16, 7.238], [6.445, 9.034, 1.844]], "O": [[0.168, 3.946, 6.685], [2.301, 1.338, 6.853], [1.56, 3.495, 3.696], [4.049, 6.568, 0.172], [9.124, 1.378, 8.143], [4.91, 7.696, 2.56], [10.114, 9.185, 4.709], [7.511, 6.688, 7.551], [4.841, 7.522, 7.276], [9.368, 5.565, 5.976], [9.281, 0.223, 5.782], [5.879, 9.799, 11.131], [1.132, 1.463, 1.758], [1.247, 9.407, 5.447], [9.268, 10.152, 8.664], [2.043, 0.041, 9.424], [4.745, 1.562, 3.571], [3.403, 9.211, 0.598], [0.262, 0.811, 5.06], [8.876, 10.968, 2.915], [5.099, 10.481, 2.724], [3.354, 7.158, 5.165], [0.168, 11.113, 7.318], [8.614, 6.483, 1.943], [9.698, 2.81, 5.426], [0.249, 6.899, 4.282], [3.057, 4.427, 6.439], [0.232, 10.507, 2.853], [6.279, 4.677, 8.73], [1.24, 6.34, 7.476], [2.925, 10.479, 7.094], [2.08, 8.621, 2.879], [6.717, 2.324, 7.619], [4.302, 4.764, 4.184], [8.067, 3.073, 10.525], [2.617, 5.922, 2.597], [7.387, 8.77, 3.808], [6.902, 11.482, 4.649], [6.874, 1.073, 1.635], [3.977, 8.801, 9.397], [6.884, 7.217, 11.529], [9.115, 0.241, 10.908], [3.428, 5.853, 9.132], [6.718, 4.746, 5.941], [7.008, 4.582, 1.433], [4.866, 0.656, 6.283], [11.025, 8.249, 2.06], [10.437, 8.816, 11.024], [0.632, 4.191, 1.023], [0.708, 9.02, 8.949], [9.217, 4.346, 3.395], [4.13, 2.702, 8.428], [10.583, 6.083, 11.538], [7.321, 8.713, 8.917], [6.907, 11.539, 9.261], [4.768, 4.042, 10.892], [9.642, 2.201, 1.204], [9.718, 7.047, 9.17], [4.112, 0.903, 0.829], [7.734, 9.406, 6.353], [6.731, 3.325, 3.664], [4.893, 9.51, 5.307], [1.438, 6.964, 0.607], [0.851, 10.435, 0.288], [2.92, 11.386, 4.367]], "Ta": [[1.659, 11.282, 5.755], [3.174, 7.568, 1.773], [0.254, 8.67, 3.963], [5.023, 11.165, 4.475], [8.448, 10.124, 4.572]], "Te": [[10.794, 9.98, 1.18], [8.792, 8.393, 7.625], [1.685, 4.545, 7.728], [11.318, 7.422, 10.064], [0.055, 6.071, 1.576], [3.217, 5.151, 10.847], [0.332, 10.876, 9.248], [8.02, 10.238, 10.183], [10.592, 4.482, 5.016], [5.752, 2.968, 9.429], [8.053, 5.809, 0.251], [10.624, 1.369, 6.545], [9.594, 2.108, 10.885], [4.102, 10.192, 10.674], [7.489, 5.112, 3.251], [7.94, 4.833, 7.342], [7.547, 0.592, 7.454], [5.261, 2.053, 1.755], [2.552, 5.444, 4.579], [3.716, 0.596, 7.875], [1.957, 3.116, 1.931]]}}, "structure_relaxed_by_dft": {"cubic_cell_side_angstrom": 11.594, "positions_angstrom": {"Bi": [[5.63, 7.145, 9.227], [5.517, 7.541, 5.193], [5.209, 3.197, 5.355], [2.279, 11.143, 2.021], [8.516, 1.529, 2.954], [2.744, 8.168, 7.243], [6.447, 9.094, 1.84]], "O": [[0.18, 3.969, 6.677], [2.317, 1.344, 6.858], [1.751, 3.487, 3.74], [4.02, 6.539, 0.212], [9.098, 1.371, 8.102], [4.903, 7.742, 2.583], [10.128, 9.182, 4.707], [7.553, 6.681, 7.591], [4.863, 7.506, 7.274], [9.411, 5.534, 5.999], [9.324, 0.197, 5.747], [5.896, 9.893, 11.186], [1.156, 1.493, 1.836], [1.24, 9.442, 5.45], [9.324, 10.159, 8.681], [2.037, 0.114, 9.387], [4.761, 1.569, 3.605], [3.446, 9.213, 0.6], [0.266, 0.828, 5.08], [8.868, 10.961, 2.909], [5.063, 10.525, 2.734], [3.331, 7.203, 5.176], [0.159, 11.128, 7.322], [8.69, 6.448, 1.919], [9.728, 2.799, 5.43], [0.264, 6.916, 4.257], [3.088, 4.39, 6.459], [0.227, 10.542, 2.852], [6.286, 4.66, 8.737], [1.311, 6.337, 7.448], [2.923, 10.521, 7.105], [2.074, 8.661, 2.879], [6.667, 2.298, 7.643], [4.37, 4.865, 4.249], [8.105, 3.095, 10.58], [2.662, 5.941, 2.654], [7.39, 8.769, 3.83], [6.91, 11.497, 4.646], [6.844, 1.063, 1.659], [4.048, 8.808, 9.437], [6.853, 7.262, 0.07], [9.101, 0.276, 10.889], [3.487, 5.908, 9.181], [6.766, 4.736, 5.963], [7.038, 4.601, 1.444], [4.842, 0.67, 6.277], [11.037, 8.298, 2.059], [10.515, 8.853, 11.058], [0.569, 4.214, 1.153], [0.773, 9.087, 8.995], [9.23, 4.345, 3.423], [4.105, 2.707, 8.509], [10.612, 6.119, 11.523], [7.375, 8.721, 8.947], [6.926, 11.521, 9.229], [4.786, 4.072, 10.902], [9.642, 2.158, 1.213], [9.82, 7.126, 9.149], [4.094, 0.928, 0.888], [7.767, 9.454, 6.385], [6.737, 3.34, 3.67], [4.88, 9.543, 5.334], [1.415, 6.97, 0.677], [0.881, 10.471, 0.304], [2.911, 11.408, 4.354]], "Ta": [[1.66, 11.32, 5.763], [3.165, 7.584, 1.78], [0.256, 8.698, 3.962], [5.021, 11.2, 4.492], [8.463, 10.121, 4.583]], "Te": [[10.85, 10.035, 1.175], [8.822, 8.429, 7.649], [1.699, 4.535, 7.709], [11.387, 7.477, 10.087], [11.55, 6.131, 1.58], [3.224, 5.155, 10.857], [0.352, 10.927, 9.234], [8.069, 10.281, 10.18], [10.613, 4.466, 5.021], [5.74, 2.972, 9.461], [8.028, 5.846, 0.258], [10.619, 1.346, 6.538], [9.617, 2.123, 10.934], [4.122, 10.192, 10.708], [7.51, 5.1, 3.263], [7.962, 4.839, 7.374], [7.521, 0.594, 7.445], [5.259, 2.068, 1.799], [2.583, 5.462, 4.581], [3.716, 0.59, 7.882], [1.968, 3.155, 1.933]]}}, "run_times": ["melt and quench on the learned potential PET-MAD-S 1.6 (with VASP's single points, to correct its pressure), 6 runs (96 to 104 atoms): 5,717 to 9,347 s each on 4 vCPUs (AMD EPYC).", "r²SCAN+rVV10 relaxation in VASP, 6 runs (96 to 104 atoms): 329 to 1,152 s each on 16 vCPUs (AMD EPYC, Intel Xeon).", "r²SCAN response to a field in VASP, 3 runs (96 to 104 atoms): 2,274 to 3,383 s each on 16 vCPUs (AMD EPYC, Intel Xeon).", "r²SCAN response to a field in VASP (again, by damped steps, as the Born charges had missed their sum rule) (104 atoms): 2,085 s on 16 vCPUs (AMD EPYC).", "r²SCAN+rVV10 force constants in VASP, 3 runs (96 to 104 atoms): 545 to 767 s each on 16 vCPUs (AMD EPYC, Intel Xeon).", "r²SCAN+rVV10 elastic constants in VASP, 6 runs (96 to 104 atoms): 681 to 1,329 s each on 16 vCPUs (AMD EPYC, Intel Xeon).", "HSE06 levels in VASP, 4 runs (96 to 104 atoms): 156 to 289 s each on 16 vCPUs (AMD EPYC, Intel Xeon).", "r²SCAN optical spectrum in VASP, 4 runs (96 to 104 atoms): 531 to 1,034 s each on 16 vCPUs (AMD EPYC, Intel Xeon).", "r²SCAN response to a field in VASP, with no result: 4,148 s on 16 vCPUs (Intel Xeon).", "r²SCAN response to a field in VASP (again, by damped steps, as the Born charges had missed their sum rule), with no result: 4,474 s on 16 vCPUs (Intel Xeon)."]}